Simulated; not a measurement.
{"formula": "BiInMoO6", "space_group": "P-31c", "property": "Bader charges", "method": {"name": "r²SCAN, with Bader's analysis of the density", "program": "our DFT code", "known_error": "In our tests on over 100 crystals, our DFT code's and VASP's mean charges of an element differed by 0.01 e in the median, and by about 0.3 e at most, in perchlorates, where our DFT code's match a calculation with all the electrons."}, "notes": ["A Bader charge is not an oxidation state: in a salt it's usually smaller, and in an alloy it also counts how the atoms share the space.", "Our own script averages the atoms' charges, and gives any maximum of the density on a bond between two like atoms of a non-metal or metalloid to those atoms.", "The values leave out spin–orbit coupling."], "values": {"mean_charges_e": {"Bi": 2.1, "In": 2.01, "Mo": 2.87, "O": -1.16}, "mean_basin_volumes_Å3": {"Bi": 18.0, "In": 11.6, "Mo": 8.5, "O": 14.0}}, "structure": {"cell": {"a": 5.397, "c": 9.667}, "sites": [["Bi", "2b", 0, 0, 0], ["In", "2c", "1/3", "2/3", 0.25], ["Mo", "2d", "2/3", "1/3", 0.25], ["O", "12i", 0.0316, 0.3798, 0.6376]], "relaxed_in": "r²SCAN", "starting_structure": "a calculated one from the Alexandria database"}, "ground_state": {"method": "r²SCAN", "program": "our DFT code", "energy_above_hull_meV_per_atom": 134, "magnetic_order": "none"}, "notes_on_the_results": {"notes": ["The remaining notes are on the crystal's structure and ground state.", "At its size, the gap in r²SCAN is typically 20 to 40% too narrow, by our tests, and can be under half the real one."]}, "run_times": {"this_property": ["Our DFT code, r²SCAN single point with Bader charges (18 atoms, 196 k-points): 14 s on 4 vCPUs (AMD EPYC)."]}}